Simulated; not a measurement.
{"formula": "CaMg7", "space_group": "P-6m2", "property": "Bader charges", "method": {"name": "r²SCAN, with Bader's analysis of the density", "program": "our DFT code", "known_error": "In our tests on over 100 crystals, our DFT code's and VASP's mean charges of an element differed by 0.01 e in the median, and by about 0.3 e at most, in perchlorates, where our DFT code's match a calculation with all the electrons."}, "notes": ["Sites are numbered by element in the order of the structure's list, and are given only where an element's atoms differ by 0.05 e or more.", "A Bader charge is not an oxidation state: in a salt it's usually smaller, and in an alloy it also counts how the atoms share the space.", "Our own script averages the atoms' charges, and gives any maximum of the density on a bond between two like atoms of a non-metal or metalloid to those atoms.", "Electrons between the atoms, as in an electride, count as an atom's unless the density has a maximum there."], "values": {"mean_charges_e": {"Ca": 1.16, "Mg": -0.17}, "charges_of_unlike_sites_e": {"Mg1": 0.48, "Mg2": -0.35, "Mg3": -0.19}, "mean_basin_volumes_Å3": {"Ca": 16.4, "Mg": 26.0}}, "structure": {"cell": {"a": 6.636, "c": 5.211}, "sites": [["Ca", "1a", 0, 0, 0], ["Mg", "1d", "1/3", "2/3", 0.5], ["Mg", "3j", 0.5037, 0.4963, 0], ["Mg", "3k", 0.8278, 0.1722, 0.5]], "relaxed_in": "r²SCAN", "starting_structure": "a calculated one from the Alexandria database"}, "ground_state": {"method": "r²SCAN", "program": "our DFT code", "energy_above_hull_meV_per_atom": 66, "magnetic_order": "none"}, "run_times": {"this_property": ["Our DFT code, r²SCAN single point with Bader charges (8 atoms, 640 k-points): 22 s on 4 vCPUs (AMD EPYC)."]}}